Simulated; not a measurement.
{"formula": "Sr2Pd7ZnP3", "space_group": "I-4m2", "property": "optical response and colour of a metal", "method": {"name": "r²SCAN", "program": "dft", "known_error": "In our tests on 21 metals, its reflectance near 633 nm missed the measured one by 4 percentage points in the median, but by 19 to 28 in copper, TiN and AuAl₂, and in an earlier test by 38 in VN."}, "notes": ["The spectrum is that of independent particles, without local fields or spin–orbit coupling. The free electrons' damping isn't calculated, but taken as 0.1 eV. The transitions between bands are smeared by 0.1 eV, and their lifetimes, which would smooth peaks and dips, are left out.", "A reflectance is a flat surface's at normal incidence, and the colour is that of its mirror reflection in daylight. They and ε are means over polarisations. The film is free-standing and has that mean ε, and the sunlight is AM1.5G. The sphere is far smaller than the wavelength, and a value for a range is a mean over photon energy. The dip is the lowest clear local minimum from 390 to 750 nm, and its place is only rough.", "The lowest plasmon is taken as the first energy at which ε₁ rises through zero with an ε₂ under 2, or under 5 if that zero is sharp. The strongest peak of energy loss can lie far higher. Over 8 eV ε₁ often grazes zero, so the plasmon can be many eV wide, and another zero could have counted. Its energy hasn't been tested against measurement."], "values": {"unscreened_plasma_energy_of_free_electrons_eV": 3.23, "least_unscreened_plasma_energy_over_polarisations_eV": 1.01, "polarisation_of_plasmon_and_onset": "across c", "lowest_plasmon_eV": 13.82, "interband_onset_eV": null, "reflectance_percent": {"450 nm": 47, "550 nm": 52, "633 nm": 48, "650 nm": 48}, "permittivity_at_633_nm": {"ε1": 0.93, "ε2": 15}, "dip_in_reflectance": {"wavelength_nm": 650, "reflectance_percent": 48}, "interband_ε2": {"0.5 eV": 42, "0.75 eV": 37, "1 eV": 53, "1.25 eV": 29, "1.5 eV": 18, "2 eV": 16, "3 eV": 9.4, "5 eV": 5.2}, "colour_CIELAB": {"L*": 76, "a*": -1, "b*": 4, "C*": 4}, "sunlight_absorbed_by_an_opaque_piece_percent": 43, "daylight_through_a_10_nm_film_percent": 31, "width_of_hyperbolic_range_eV": 0.1, "absorption_of_a_small_sphere_in_water_um2_per_um3": {"400 to 700 nm": 21, "700 to 1350 nm": 6.7}, "mean_interband_ε2_from_800_to_2500_nm": 36}, "structure": {"cell": {"a": 4.177, "c": 26.049}, "sites": [["Sr", "4e", 0, 0, 0.3381], ["Pd", "2a", 0, 0, 0], ["Pd", "4e", 0, 0, 0.2081], ["Pd", "4f", 0, 0.5, 0.0671], ["Pd", "4f", 0, 0.5, 0.5679], ["Zn", "2b", 0, 0, 0.5], ["P", "2c", 0, 0.5, 0.25], ["P", "4e", 0, 0, 0.1159]], "relaxed_in": "r²SCAN", "starting_structure": "a calculated one, made by putting other elements into a structure from the Materials Project or the Crystallography Open Database and relaxing it with the learned potential PET-OMat"}, "ground_state": {"method": "r²SCAN", "program": "dft", "energy_above_hull_meV_per_atom": 15, "magnetic_order": "none"}, "notes_on_the_results": {"notes": ["The free electrons' plasma energy is 3.23 eV (3.9 across c and 1.0 along c). The plasmon is given for light polarised across c, where the crystal conducts best. That polarisation's ε₁ first rises through zero at 4.17 eV, but with an ε₂ of 5.2 that is too damped to count as a plasmon. The lowest zero that is sharp, or has little loss, is the plasmon at 13.82 eV.", "Up to 8 eV, the mean ε₂ of the transitions between bands has a local peak of 55 at 1.0 eV. For light polarised across c, the ε₂ of the transitions between bands is already over 1 at 0.3 eV, the lowest energy that is looked at, so no onset is given. A clear window, in which it stays under 1 just above the plasmon, is looked for only where the plasmon lies under 5 eV.", "At 633 nm, by axis, ε is −0.28 + 13i across c and 3.3 + 19i along c. Depending on the polarisation, it reflects 47% across c and 50% along c, a contrast of 3 points.", "The absorption of a small sphere of it in water has no strong, clear peak between 0.5 and 5 eV, but rises to 57 μm² per μm³ by 5 eV. The sphere's plasmon needs ε₁ near −3.5 and a small ε₂.", "From 0.3 eV, the lowest energy that is looked at, to 0.40 eV the crystal is hyperbolic: ε₁ is negative for one polarisation and positive for another, and in both larger in size than ε₂. The loss matters least at 0.30 eV, where ε is −140 + 103i across c and 56 + 24i along c. Its upper end is set by the negative ε₁, and just beyond it ε is −64 + 66i across c."]}, "run_times": {"this_property": ["r²SCAN single point with independent-particle optics (13 atoms, 256 k-points, 128-point k-mesh for the optics, 202 bands, k·p interpolation between the k-points): 3.1 min on 4 vCPUs (AMD EPYC)."]}}